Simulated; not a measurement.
{"subject": "Diffusion of one Mo adatom on Cu(111) with a quarter monolayer of Cl", "series": ["Adatoms on Cu(111) with a quarter monolayer of Cl, in which the adatom changes", "Mo adatoms on Cu(111), with a quarter monolayer of an adsorbate, in which the adsorbate changes"], "substrate": "The cell has Cu₆₄Cl₄ and one adatom, in 10.07 × 10.07 Å at 60°, and is 23.2 Å high. It was cut from the fcc crystal (a = 3.561 Å in r²SCAN+rVV10), with close-packed rows along x, and its lowest 32 atoms are held. The added element's arrangement is a chosen model, p(2×2) and begun in the fcc hollows, and wasn't compared with others, such as mixed, clustered or misfitted ones. The clean slab was relaxed in each semilocal method, also from one random shake, which found nothing lower by over 0.02 eV. The lowest site's slab was also relaxed without its adatom. It ended under that clean slab, by 0.12 eV in r²SCAN+rVV10 (with atoms moved by up to 2.5 Å) and 0.03 eV in PBEsol (with atoms moved by up to 2.5 Å). So there adsorption energies count from that reconstructed layer, which this cell's size may select, and whose arrangement the site may or may not share. The clean surface's other values, the changes from it and the names of places are of the first structure. No other reconstruction was tried, whatever the real face does.", "method": {"r²SCAN+rVV10": "Plane-wave PAW in the DFT code, with a cutoff of 450 eV (the middle of a smooth one), 3 × 3 k-points centred on Γ, Gaussian smearing of 0.15 eV extrapolated to zero, and a dipole correction. Spin is collinear, with a free moment. Each site and saddle is converged to 0.03 eV/Å on DFT's own forces, and each saddle's DFT curvature along its path is negative or nearly zero, unless a doubt says otherwise. Forces had an SCF tolerance of 1e-6 eV an atom, which is looser than the default. Each energy had the default, and the program's search for lower electronic states.", "PBEsol": "Converged in the same way at its own lattice constant (+0.1%), with a cutoff of 420 eV. Its points began at r²SCAN+rVV10's, and it had no search of its own for other sites or paths.", "RPBE": "Converged in the same way at its own lattice constant (+3.2%), with a cutoff of 420 eV. r²SCAN+rVV10's points didn't give its barriers, so it had a search of its own, from those paths.", "search": "The learned potential PET-MAD-S v1.6.0 and then PET-OMat-S v1.0.0, corrected to this case's 157 r²SCAN+rVV10 points, proposed the structures. From 9 unlike places it found 15 sites and traced 36 paths between sites. Exchange with the surface's atoms isn't covered. Every energy here is DFT's, but which sites a saddle joins, and the stability of each point in other directions, rest on that corrected potential.", "left_out": "The energies have no zero-point or thermal part, and no spin–orbit coupling. The cell is neutral, and the surface has no defects but those named."}, "known_errors": ["No measurement on a strained, capped, alloyed or partly covered metal was compared. Against 87 measured barriers on flat faces, mostly of metals, r²SCAN+rVV10's median error is 26% (0.08 eV), more often too high than too low, which misses our mark of 20%. Between cases that share an adatom or a substrate and differ by over 0.1 eV, it has the right order in 169 of 186 pairs, with a mean error of 47% of the mean difference. The measurements have errors too, and those of different laboratories sometimes differ severalfold. On the 67 that all three have, the median errors are 25% in r²SCAN+rVV10, 26% in PBEsol and 19% in RPBE.", "Against 26 measured adsorption energies of metal atoms, nearly all on metals, r²SCAN+rVV10's median error is 26% (0.53 eV; always guessing the measured median gives 15%), and it binds too strongly in 21. That misses our mark of 10%.", "A harder search from other starts, begun on another potential, was made for 24 random cases of this sort. It changed none of 31 barriers by over 0.03 eV, and 2 more had a value in only one of the searches. Rearranged structures are only met by chance, and it met one over 0.1 eV below the usual search's lowest in 1 of those cases. In one its lowest site was 1.6 eV (20%) higher.", "In 15 random cases on flat metals, two more layers with a finer k-mesh and more vacuum changed barriers by a mean of 0.01 eV (2% of their mean size) and at most 0.03 eV, and adsorption energies by a mean of 0.04 eV (1% or less of their mean size) and at most 0.14 eV. In 1 case the larger cell gave no barrier. In one more the two cells' lowest sites were unlike structures, 2.8 eV apart.", "In 11 random cases on flat metals, a wider cell changed barriers by a mean of 0.01 eV (3% of their mean size) and at most 0.07 eV, and adsorption energies by a mean of 0.04 eV (1% of their mean size) and at most 0.11 eV. In one more the two cells' lowest sites were unlike structures, 1.1 eV apart."], "meanings": "An adsorption energy is from the clean slab and the free atom, and is negative where the atom binds. A barrier for hopping is the highest saddle on the lowest route that was found from the adatom's lowest site to a copy of it, less that site's energy. A structure counts as rearranged, and not as a site, if an atom of the slab has left its place, or if the adatom lies over 2 Å below where it would touch the slab from above (by covalent radii). The capping Cl isn't counted in that height, so a site may lie between the caps or under them. At a site the Cl may have moved to the next hollow, but not off the slab.", "doubts": ["Some of these results are doubtful; see the notes after them."], "energies_eV": {"barrier for hopping, in the easiest direction": {"r²SCAN+rVV10": 0.174, "PBEsol": 0.347}, "adsorption energy": {"r²SCAN+rVV10": -3.764, "PBEsol": -4.624}, "adsorption energy in the rearranged structure": {"r²SCAN+rVV10": -4.335}}, "not_found": ["RPBE has no barrier for hopping in the easiest direction, as the starts that were followed sank or reacted on the learned potential. That is no proof that DFT has no site on the surface."], "agreement_between_methods": ["The barrier for hopping spans 0.173 eV among these 2 methods, or 66% of their mean size.", "The adsorption energy spans 0.860 eV among these 2 methods, or 21% of their mean size.", "They agree on the sign of each energy that more than one of them gives."], "routes_in_r²SCAN+rVV10": {"barrier for hopping, in the easiest direction": "Routes of this height span the whole plane. On the corrected potential one of them has 15 moves, of 0.1, 0.2, 0.2, 0.8, 0.8, 0.5, 0.3, 0.5, 0.8, 0.8, 0.2, 0.2, 0.1, 0.2 and 0.1 Å, and advances by (-2.5, 4.4) Å. A move of under 0.3 Å is the surface's own rearrangement, such as a dimer's flip. At its highest saddle it is mostly the surface's atoms that move."}, "sites_and_saddles_in_r²SCAN+rVV10": {"lowest site": {"nearest_neighbours_A": "1 Cl at 2.35, 1 Cl at 2.40, 1 Cu at 2.41, 1 Cl at 2.41", "height_over_the_clean_slab's_outermost_atom_A": 0.29, "most_displaced_atom_of_the_slab": "Cl, by 1.92 Å, with its neighbours 1 Mo at 2.40, 1 Cu at 2.43 Å", "adatom's_Bader_charge_e": 1.22, "adatom's_Hirshfeld_moment_muB": 2.57, "cell's_moment_muB": 3.31, "change_in_the_work_function_eV": -0.31, "atoms_around_the_adatom_A": "Mo 0.00 0.00 0.00; Cl 0.56 2.26 0.31; Cl -2.38 0.01 0.36; Cu -0.21 -0.32 -2.38; Cl 2.29 -0.68 0.30; Cu 1.01 1.90 -2.08; Cu 2.30 -0.33 -2.05; Cu -1.47 1.89 -2.20; Cu -2.72 -0.31 -2.03; Cu 1.03 -2.48 -2.19; Cu -1.47 -2.47 -2.19"}, "saddle of the hop": {"energy_over_the_lowest_site_eV": 0.174, "nearest_neighbours_A": "1 Cl at 2.40, 1 Cl at 2.41, 1 Cu at 2.51, 1 Cu at 2.60, 1 Cu at 2.86", "height_over_the_clean_slab's_outermost_atom_A": 0.21, "most_displaced_atom_of_the_slab": "Cl, by 2.09 Å, with its neighbours 1 Cu at 2.34, 1 Cu at 2.41, 1 Mo at 3.01 Å", "adatom's_Bader_charge_e": 1.02, "adatom's_Hirshfeld_moment_muB": 3.17, "cell's_moment_muB": 3.94, "change_in_the_work_function_eV": -0.27, "adatom's_rough_share_of_the_motion_along_the_path": 0.1, "atoms_around_the_adatom_A": "Mo 0.00 0.00 0.00; Cl 2.13 1.02 0.43; Cl -2.22 -0.87 0.35; Cu 0.69 -0.86 -2.26; Cu -0.58 1.32 -2.16; Cu -1.85 -0.86 -2.01; Cl 0.77 -2.91 -0.04; Cu 1.95 1.30 -1.95; Cu -0.59 -3.06 -2.03; Cu 3.21 -0.85 -2.13; Cu -3.11 1.32 -2.11; Cu 0.71 3.49 -2.05; Cu 1.95 -3.03 -2.06"}, "other site 1": {"energy_over_the_lowest_site_eV": 0.008, "nearest_neighbours_A": "1 Cl at 2.35, 1 Cl at 2.36, 1 Cl at 2.40, 1 Cu at 2.42", "height_over_the_clean_slab's_outermost_atom_A": 0.28, "most_displaced_atom_of_the_slab": "Cl, by 1.72 Å, with its neighbours 1 Mo at 2.35, 1 Cu at 2.49 Å", "adatom's_Bader_charge_e": 1.23, "adatom's_Hirshfeld_moment_muB": 2.41, "cell's_moment_muB": 3.18, "change_in_the_work_function_eV": -0.33, "atoms_around_the_adatom_A": "Mo 0.00 0.00 0.00; Cl 2.25 -0.50 0.47; Cl -0.91 2.16 0.28; Cl -2.21 -0.89 0.34; Cu -0.02 -0.59 -2.35; Cu -1.26 1.63 -2.09; Cu 1.22 1.60 -2.18; Cu 2.47 -0.59 -2.01; Cu -2.53 -0.61 -2.03; Cu 1.23 -2.74 -2.18; Cu -1.28 -2.76 -2.18"}, "other site 2": {"energy_over_the_lowest_site_eV": 0.013, "nearest_neighbours_A": "1 Cl at 2.37, 1 Cl at 2.39, 1 Cu at 2.40, 1 Cl at 2.44", "height_over_the_clean_slab's_outermost_atom_A": 0.27, "most_displaced_atom_of_the_slab": "Cl, by 1.85 Å, with its neighbours 1 Mo at 2.37, 1 Cu at 2.45 Å", "adatom's_Bader_charge_e": 1.21, "adatom's_Hirshfeld_moment_muB": 2.66, "cell's_moment_muB": 3.45, "change_in_the_work_function_eV": -0.33, "atoms_around_the_adatom_A": "Mo 0.00 0.00 0.00; Cl -0.90 -2.15 0.41; Cl 2.33 -0.38 0.39; Cu -0.01 -0.18 -2.39; Cl -2.18 1.09 0.10; Cu -1.27 1.96 -2.09; Cu 1.22 1.99 -2.15; Cu 2.48 -0.18 -2.00; Cu -2.57 -0.20 -2.11; Cu -1.28 -2.36 -2.00; Cu 1.21 -2.36 -2.20"}, "other site 3": {"energy_over_the_lowest_site_eV": 0.021, "nearest_neighbours_A": "1 Cl at 2.36, 1 Cl at 2.39, 1 Cl at 2.41, 1 Cu at 2.41", "height_over_the_clean_slab's_outermost_atom_A": 0.28, "most_displaced_atom_of_the_slab": "Cl, by 1.75 Å, with its neighbours 1 Cu at 2.39, 1 Mo at 2.41 Å", "adatom's_Bader_charge_e": 1.22, "adatom's_Hirshfeld_moment_muB": 2.52, "cell's_moment_muB": 3.3, "change_in_the_work_function_eV": -0.32, "atoms_around_the_adatom_A": "Mo 0.00 0.00 0.00; Cl -2.16 0.92 0.22; Cl 1.45 1.85 0.40; Cl -0.75 -2.25 0.39; Cu 0.48 -0.26 -2.35; Cu -2.09 -0.23 -2.13; Cu -0.80 1.91 -2.20; Cu -0.81 -2.41 -2.00; Cu 1.71 1.93 -2.00; Cu 1.70 -2.40 -2.19; Cu 2.96 -0.24 -2.18"}, "rearranged structure": {"energy_over_the_lowest_site_eV": -0.571, "nearest_neighbours_A": "2 Cl at 2.43, 1 Cu at 2.46, 2 Cl at 2.47", "height_over_the_clean_slab's_outermost_atom_A": 0.32, "most_displaced_atom_of_the_slab": "Cl, by 3.31 Å, with its neighbours 1 Cu at 2.44, 1 Mo at 2.47, 1 Cu at 2.65 Å", "adatom's_Bader_charge_e": 1.29, "adatom's_Hirshfeld_moment_muB": 2.59, "cell's_moment_muB": 3.27, "change_in_the_work_function_eV": -0.28, "atoms_around_the_adatom_A": "Mo 0.00 0.00 0.00; Cl -2.34 0.60 0.22; Cl -0.61 -2.35 0.20; Cu 0.39 0.25 -2.42; Cl 2.39 -0.63 0.07; Cl 0.60 2.39 0.06; Cu -0.85 -1.94 -2.11; Cu -2.12 0.27 -2.11; Cu 1.70 -1.92 -2.17; Cu -0.83 2.47 -2.17; Cu 2.94 0.25 -2.12; Cu 1.67 2.45 -2.12"}}, "clean_surface": {"work_function_eV": {"r²SCAN+rVV10": 5.34, "PBEsol": 5.19, "RPBE": 5.28}}, "free_atom": {"moment_muB": {"r²SCAN+rVV10": 6.0, "PBEsol": 6.0, "RPBE": 6.0}}, "notes_on_the_results": {"doubts": ["The search in r²SCAN+rVV10 ended with a site or path that DFT hadn't converged and that might change a barrier.", "r²SCAN+rVV10 converged on a lower saddle than the one given, which the search's last paths don't include, so it may have missed a lower route.", "The search met a structure in which the atom has gone beneath the surface, or displaced or reacted with its atoms, and which is 0.57 eV lower in r²SCAN+rVV10. So any barriers are those of a metastable adatom, and the barrier to that structure, which wasn't calculated, may be lower.", "In r²SCAN+rVV10 a path between sites that is lower than the hop leads down into a rearranged structure, on the corrected potential. It wasn't counted as a hop, so the atom may well sink or react before it hops, and no rates are given.", "The methods give the adatom unlike spins at its lowest site, with 2.6 μB in r²SCAN+rVV10 and 1.4 μB in PBEsol."]}, "run_times": ["r²SCAN+rVV10 relaxation of a bulk metal in the DFT code (1 atoms): 8 s on 8 vCPUs (AMD EPYC).", "r²SCAN+rVV10 relaxation of a clean slab (68 atoms): 275 s on 16 vCPUs (AMD EPYC).", "search for sites and paths on the learned potential PET-MAD-S v1.6.0 (69 atoms): 1,024 s on 8 vCPUs (AMD EPYC).", "r²SCAN+rVV10 single points that steer the search in the DFT code, 49 runs (69 atoms): 92 to 425 s each on 16 vCPUs (AMD EPYC, AMD EPYC 9755, AMD EPYC 9R45, Intel Xeon, Intel Xeon 6975P-C).", "search for sites and paths on the learned potential PET-OMat-S v1.0.0, corrected to the DFT points so far, 4 runs (69 atoms): 54 to 953 s each on 8 vCPUs (AMD EPYC, Intel Xeon).", "search for sites and paths on the learned potential PET-OMat-S v1.0.0, corrected to the DFT points so far, 12 runs (69 atoms): 215 to 1,418 s each on 16 vCPUs (AMD EPYC, Intel Xeon).", "r²SCAN+rVV10 points that settle a minimum, and its search for lower states, in the DFT code, 15 runs (69 atoms): 320 to 823 s each on 16 vCPUs (AMD EPYC, AMD EPYC 9755, Intel Xeon, Intel Xeon 6975P-C).", "r²SCAN+rVV10 points that settle a saddle, and its search for lower states, in the DFT code, 9 runs (69 atoms): 239 to 997 s each on 16 vCPUs (AMD EPYC, AMD EPYC 9755, Intel Xeon).", "r²SCAN+rVV10 single point of a clean slab, with the search for lower states, in the DFT code (68 atoms): 251 s on 16 vCPUs (AMD EPYC).", "r²SCAN+rVV10 states of a free atom in the DFT code (1 atoms): 25 s on 8 vCPUs (AMD EPYC).", "PBEsol relaxation of a bulk metal in the DFT code (1 atoms): 7 s on 8 vCPUs (AMD EPYC).", "PBEsol relaxation of a clean slab, 2 runs (68 atoms): 16 to 222 s each on 16 vCPUs (AMD EPYC).", "PBEsol single point of a clean slab, with the search for lower states, in the DFT code (68 atoms): 163 s on 16 vCPUs (AMD EPYC).", "PBEsol states of a free atom in the DFT code (1 atoms): 10 s on 8 vCPUs (AMD EPYC).", "PBEsol points that settle a saddle, and its search for lower states, in the DFT code, 3 runs (69 atoms): 267 to 546 s each on 16 vCPUs (AMD EPYC, AMD EPYC 9755).", "PBEsol points that settle a minimum, and its search for lower states, in the DFT code, 3 runs (69 atoms): 643 to 1,366 s each on 16 vCPUs (AMD EPYC 9755, Intel Xeon, Intel Xeon 6975P-C).", "RPBE relaxation of a bulk metal in the DFT code (1 atoms): 6 s on 8 vCPUs (AMD EPYC).", "RPBE relaxation of a clean slab, 2 runs (68 atoms): 19 to 204 s each on 16 vCPUs (AMD EPYC).", "RPBE single point of a clean slab, with the search for lower states, in the DFT code (68 atoms): 167 s on 16 vCPUs (AMD EPYC).", "RPBE states of a free atom in the DFT code (1 atoms): 9 s on 8 vCPUs (AMD EPYC).", "RPBE points that settle a saddle, and its search for lower states, in the DFT code, 3 runs (69 atoms): 256 to 903 s each on 16 vCPUs (AMD EPYC 9755, Intel Xeon).", "RPBE points that settle a minimum, and its search for lower states, in the DFT code, 5 runs (69 atoms): 166 to 1,369 s each on 16 vCPUs (AMD EPYC, Intel Xeon).", "RPBE single points that steer the search in the DFT code, 2 runs (69 atoms): 52 to 342 s each on 16 vCPUs (AMD EPYC, Intel Xeon).", "r²SCAN+rVV10 relaxation of a clean slab (68 atoms): 13 s on one H100.", "r²SCAN+rVV10 single point of a clean slab, with the search for lower states, in the DFT code (68 atoms): 23 s on one H100.", "PBEsol relaxation of a clean slab (68 atoms): 14 s on one H100.", "PBEsol single point of a clean slab, with the search for lower states, in the DFT code (68 atoms): 16 s on one H100."]}